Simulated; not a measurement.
{"material": "PtAl", "space_group": "P2_13 (198)", "method": "Plane-wave PAW DFT in our DFT code, on a perfect, fully ordered crystal, which may really be disordered, or stable only at another pressure or temperature. The main method, r²SCAN, relaxed it at 0 K within its space group, and searched its primitive cell for a lower electronic or magnetic state. Its Fermi surface is in r²SCAN, PBEsol, LAK (the meta-GGA of Lebeda, Aschebrock and Kümmel), HSE06 and r²SCAN with spin–orbit coupling, all from that structure and any moments, with no further search. Spin–orbit coupling is left out unless it's named. The interpolated bands were cut into sheets at a row of energies, for a thermal mean at 295 K, and Chambers's formula was summed over the electrons' semiclassical orbits on them, without magnetic breakdown. Except in any section on phonons, the scattering isn't calculated. Every state is assumed to have either the same mean free path λ or the same relaxation time, whose size then cancels from the weak-field Hall coefficient.", "definitions": "The Hall tensor R is that of E = (R B) × J, and is negative for electrons. Its mean is a third of its trace. The Hall density is 1/|eR|, from that mean, and counts the carriers only for a single round pocket. ρλ is the resistivity times an equal path, and its mean is that of the mean conductivity. The Hall mobility is the size of the mean R over the mean resistivity, so in an anisotropic metal it mixes directions. It's left out where the anisotropy is extreme, or puts it above the mobility for every choice of axes. The ballistic conductance is per area of the named plane. x lies along a, y in the plane of a and b, and z at right angles to both.", "tests": "Our tests, as shares of a Hall tensor's largest component (or of 0.5e-10 m³/C, if that is more), for assumed scattering: in the main method, finer meshes and sheets moved about 4,000 metals' tensors at 0 K by a median 0.3%, about one in 100 by over 10%, and the worst by 56%. Our own sum over the triangles stands in for the orbits where the usual sheets failed, where ρλ differs over tenfold between directions, or where the tensors at 0 and 295 K lie very far apart. In PBEsol, VASP with BoltzTraP2 repeated 131 cells of up to 8 atoms within a median 2.5% for equal paths and 5% for equal times, though a tenth were over about 20% off, and the worst 73%. The finer settings moved the mean transverse magnetoresistance at 100 T nm by a median 0.3% of itself and up to 20%, where it's over 0.001%. HSE06's k-mesh is twice as coarse as the others', and neither it nor the phonons' meshes were tested.", "lab_check": "Our Hall coefficients missed their lab check, which was fixed beforehand for equal paths. In 15 nonmagnetic compounds at room temperature, two of them silicides and none an aluminide, the main method's differed from the measured ones by a median 59%, with one sign wrong, and 5 of 14 elements' signs were wrong too. For equal times the compounds' differed by 57%, with no sign wrong. With the phonons' own scattering they differed by 39%, with no sign wrong, in the 14 that gave a value. Most of the measurements are of films or were read off figures, and three doubtful ones were left out. Other studies of three of our worst misses, which we looked for only afterwards, differ from those used by up to tenfold and lie nearer to ours, so these figures may overstate our errors up to twofold.", "series": ["The Al–Pt system: Hall coefficients"], "with_the_phonons'_scattering": {"method": "The linearised Boltzmann equation was solved at 295 K, at each functional's own 0 K lattice and without spin–orbit coupling, with harmonic phonons and their couplings from density-functional perturbation theory. It leaves out thermal expansion, anharmonicity, defects and all other scattering. The mean free path is ρλ over the resistivity, averaged over three axes.", "doubts": ["Some of these results are doubtful; see the notes after them."], "by_method": {"r²SCAN": {"Hall_coefficient_1e-10_m3_C": 1.22, "resistivity_uohm_cm": 22.6, "mean_free_path_nm": 16.5, "Hall_mobility_cm2_V_s": 5.4, "cell_lengths_A": [4.88, 4.88, 4.88]}}, "the_resistivity's_lab_check": "This method missed its lab check. At room temperature the main method differed from the measured phonon-limited resistivities of 10 compounds by a factor of 1.6 on average (7 too low). Studies of one compound can differ by 70%. It differed from 16 less certain values, most of which include defects' resistance, by a factor of 1.9 on average (15 too low).", "notes_on_the_results": {"doubts": ["In r²SCAN the program puts the Hall tensor's numerical error at over 5%."]}}, "Hall_coefficient_at_295_K_for_assumed_scattering_1e-10_m3_C": {"r²SCAN": {"equal_mean_free_paths": 15.1, "equal_relaxation_times": 4.9}, "PBEsol": {"equal_mean_free_paths": 15.7, "equal_relaxation_times": 5.55}, "LAK": {"equal_mean_free_paths": 15.3, "equal_relaxation_times": 4.88}, "HSE06": {"equal_mean_free_paths": 15.6, "equal_relaxation_times": 3.96}, "r²SCAN with spin–orbit coupling": {"equal_mean_free_paths": 18.9, "equal_relaxation_times": 3.46}}, "its_mean_for_equal_paths": {"sign": "All 5 methods with a value have it positive, though they share that assumption.", "range_across_methods_1e-10_m3_C": 3.8, "as_percent_of_their_mean_size": 24.0}, "from_that_mean": {"r²SCAN": {"sign": "as of holes", "Hall_density_1e22_per_cm3": 0.414, "Hall_density_per_atom": 0.0602, "Hall_mobility_for_each_nm_of_path_cm2_V_s": 4.04}, "PBEsol": {"sign": "as of holes", "Hall_density_1e22_per_cm3": 0.398, "Hall_density_per_atom": 0.0578, "Hall_mobility_for_each_nm_of_path_cm2_V_s": 4.33}, "LAK": {"sign": "as of holes", "Hall_density_1e22_per_cm3": 0.409, "Hall_density_per_atom": 0.0594, "Hall_mobility_for_each_nm_of_path_cm2_V_s": 3.83}, "HSE06": {"sign": "as of holes", "Hall_density_1e22_per_cm3": 0.399, "Hall_density_per_atom": 0.058, "Hall_mobility_for_each_nm_of_path_cm2_V_s": 4.01}, "r²SCAN with spin–orbit coupling": {"sign": "as of holes", "Hall_density_1e22_per_cm3": 0.331, "Hall_density_per_atom": 0.048, "Hall_mobility_for_each_nm_of_path_cm2_V_s": 4.81}}, "by_band_in_r²SCAN_for_equal_paths": {"about": "The bands near the Fermi level, upwards in energy, but for those with next to no part. Two that a screw axis sticks together on a face of the zone count as one.", "bands": [{"percent_of_the_conductivity": 61.9, "part_of_the_mean_Hall_coefficient_1e-10_m3_C": 24.8}, {"percent_of_the_conductivity": 38.1, "part_of_the_mean_Hall_coefficient_1e-10_m3_C": -9.73}]}, "magnetoresistance": {"about": "The rise of the resistivity in a field, in % and to no finer than 0.001, for equal paths. It depends only on the field times the path. A mean is over fields and currents along x, y and z. These values have no lab check.", "transverse_mean": {"r²SCAN": {"100 T nm": 1.6, "1000 T nm": 71.0}, "PBEsol": {"100 T nm": 1.7, "1000 T nm": 71.0}, "LAK": {"100 T nm": 1.5, "1000 T nm": 72.0}, "HSE06": {"100 T nm": 1.5, "1000 T nm": 73.0}, "r²SCAN with spin–orbit coupling": {"100 T nm": 2.4, "1000 T nm": 86.0}}, "longitudinal_mean": {"r²SCAN": {"100 T nm": 0.4, "1000 T nm": 11.0}, "PBEsol": {"100 T nm": 0.4, "1000 T nm": 11.0}, "LAK": {"100 T nm": 0.37, "1000 T nm": 11.0}, "HSE06": {"100 T nm": 0.37, "1000 T nm": 11.0}, "r²SCAN with spin–orbit coupling": {"100 T nm": 0.41, "1000 T nm": 6.8}}}, "Fermi_surface": {"r²SCAN": {"rho_lambda_1e-16_ohm_m2": 37.3, "mean_speed_1e5_m_s": 6.3, "ballistic_conductance_1e15_S_m2": {"(001)": 0.203, "(110)": 0.198, "(111)": 0.203}}, "PBEsol": {"rho_lambda_1e-16_ohm_m2": 36.3, "mean_speed_1e5_m_s": 5.96, "ballistic_conductance_1e15_S_m2": {"(001)": 0.209, "(110)": 0.203, "(111)": 0.209}}, "LAK": {"rho_lambda_1e-16_ohm_m2": 39.8, "mean_speed_1e5_m_s": 6.33, "ballistic_conductance_1e15_S_m2": {"(001)": 0.191, "(110)": 0.185, "(111)": 0.19}}, "HSE06": {"rho_lambda_1e-16_ohm_m2": 39.0, "mean_speed_1e5_m_s": 7.01, "ballistic_conductance_1e15_S_m2": {"(001)": 0.195, "(110)": 0.189, "(111)": 0.194}}, "r²SCAN with spin–orbit coupling": {"rho_lambda_1e-16_ohm_m2": 39.2, "mean_speed_1e5_m_s": 5.44, "ballistic_conductance_1e15_S_m2": {"(001)": 0.188, "(110)": 0.19, "(111)": 0.194}}}, "at_0_K": {"Hall_coefficient_1e-10_m3_C": {"r²SCAN": {"equal_mean_free_paths": 11.7, "equal_relaxation_times": 5.34}}, "largest_change_of_a_component_with_finer_meshes_and_sheets_in_r²SCAN": {"equal_mean_free_paths": {"1e-10_m3_C": 0.016, "percent_of_the_largest_component": 0.1}, "equal_relaxation_times": {"1e-10_m3_C": 0.006, "percent_of_the_largest_component": 0.1}}}, "copper_calculated_likewise": {"Hall_coefficient_at_295_K_1e-10_m3_C": {"with_the_phonons'_scattering": {"r²SCAN": -0.399, "PBEsol": -0.389, "RPBE": -0.477}, "equal_mean_free_paths": {"r²SCAN": -0.357, "PBEsol": -0.358, "LAK": -0.35, "HSE06": -0.375}, "equal_relaxation_times": {"r²SCAN": -0.452, "PBEsol": -0.453, "LAK": -0.444, "HSE06": -0.472}}, "transverse_magnetoresistance_at_100_T_nm_percent": {"r²SCAN": 0.027, "PBEsol": 0.027, "LAK": 0.027, "HSE06": 0.028}}, "structure_in_r²SCAN": {"conventional_cell": {"lengths_A": [4.8796, 4.8796, 4.8796], "angles_deg": [90.0, 90.0, 90.0]}, "primitive_vectors_A": [[4.8796, 0.0, 0.0], [0.0, 4.8796, 0.0], [0.0, 0.0, 4.8796]], "fractional_sites": [["Al", 0.8441, 0.8441, 0.8441], ["Al", 0.6559, 0.1559, 0.3441], ["Al", 0.3441, 0.6559, 0.1559], ["Al", 0.1559, 0.3441, 0.6559], ["Pt", 0.1548, 0.1548, 0.1548], ["Pt", 0.3452, 0.8452, 0.6548], ["Pt", 0.6548, 0.3452, 0.8452], ["Pt", 0.8452, 0.6548, 0.3452]]}, "run_times": ["r²SCAN relaxation of the crystal, with a search for lower electronic states, in our DFT code (8 atoms): 69 s on 16 vCPUs (AMD EPYC).", "r²SCAN Fermi sheets at 295 K, with their orbits in a magnetic field, in our DFT code (8 atoms): 56 s on 16 vCPUs (AMD EPYC).", "r²SCAN Fermi sheets at 0 K, with their orbits in a magnetic field, in our DFT code, 2 runs (8 atoms): 25 to 35 s each on 16 vCPUs (Intel Xeon).", "PBEsol Fermi sheets at 295 K, with their orbits in a magnetic field, in our DFT code (8 atoms): 32 s on 16 vCPUs (AMD EPYC).", "LAK Fermi sheets at 295 K, with their orbits in a magnetic field, in our DFT code (8 atoms): 42 s on 16 vCPUs (Intel Xeon).", "HSE06 Fermi sheets at 295 K, with their orbits in a magnetic field, in our DFT code (8 atoms): 59 s on 16 vCPUs (Intel Xeon).", "r²SCAN with spin–orbit coupling Fermi sheets at 295 K, with their orbits in a magnetic field, in our DFT code (8 atoms): 123 s on 16 vCPUs (Intel Xeon).", "r²SCAN phonons and their Hall coefficient, in our DFT code (8 atoms): 1,458 s on 32 vCPUs (AMD EPYC)."]}